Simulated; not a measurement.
{"formula": "SrMg2In", "space_group": "Cmcm", "property": "orbital make-up of the electronic states", "method": {"name": "r²SCAN, with Löwdin's projections of the states", "program": "our DFT code", "known_error": "In our tests on 61 crystals, our DFT code and VASP agreed within 0.05 eV on a centre and 1 point on a share nine times in ten, but another choice of orbitals often changes a share by 10 to 60% of itself, and typically moves a centre by 0.1 eV, or by 0.3 for an early metal's d and 0.7 for a metal's p."}, "notes": ["Our DFT code projects the states on free atoms' orbitals, made orthogonal by Löwdin's method, and our own script averages over energy, so counts and shares are approximate.", "A shell's centre is the mean energy of the middle 80% of its filled states, over all its element's atoms, and its marks are the means around their 10% and 90% points. Its count includes its share of the bonds, so a formally empty shell has one too.", "Energies are from the Fermi level, and states are counted down to −17 eV. A shell may have gaps between its marks, so its centre is a mean and needn't be a level. Weight in a distant band can pull a mark far out, and the centre too.", "Densities of states are of both spins, and are converged to about 5%, except beside narrow peaks and in dips. Those at the Fermi level are averaged over about 0.1 eV, so beside a steep edge they take in its tail.", "The rest of the states lies in shells that aren't named, such as most elements' outer s, or in no orbital, as between the atoms. Most metals' empty p shells aren't projected on, so their neighbours' counts and shares take in part of that weight.", "The empty d shell of Sr is projected on for the shares, and not for the counts.", "The d shell of Sr is wide enough to take in part of the neighbours' states, so its weight at the Fermi level can be too high.", "These states are calculated without spin–orbit coupling, which would split In 5p."], "values": {"filled_shells": {"In 5s": {"electrons_per_atom": 1.7, "centre_eV": -5.45, "lower_mark_eV": -6.7, "upper_mark_eV": -2.2}, "In 5p": {"electrons_per_atom": 3.7, "centre_eV": -1.56, "lower_mark_eV": -3.4, "upper_mark_eV": -0.3}}, "states_at_the_fermi_level_per_eV_per_atom": 0.58, "mean_states_per_eV_per_atom_in_ranges_from_the_fermi_level": {"−1.5 to 0 eV": 0.58, "−0.3 to 0 eV": 0.61, "0 to 0.3 eV": 0.53, "0 to 1.5 eV": 0.4}, "shares_at_the_fermi_level_percent": {"In 5p": 37, "Sr 4d": 35, "In 5s": 1, "the rest": 28}, "states_at_the_fermi_level_per_eV_per_atom_of_its_element": {"Sr 4d": 0.81, "In 5s": 0.02, "In 5p": 0.85}}, "structure": {"cell": {"a": 4.879, "b": 18.621, "c": 10.468}, "sites": [["Sr", "4a", 0, 0, 0], ["Sr", "4c", 0, 0.1923, 0.25], ["Mg", "4c", 0, 0.3883, 0.25], ["Mg", "4c", 0, 0.5505, 0.25], ["Mg", "8f", 0, 0.1977, 0.5947], ["In", "8f", 0, 0.3577, 0.5232]], "relaxed_in": "r²SCAN", "starting_structure": "a calculated one from the Alexandria database"}, "ground_state": {"method": "r²SCAN", "program": "our DFT code", "energy_above_hull_meV_per_atom": 57, "magnetic_order": "none"}, "notes_on_the_results": {"notes": ["Within 1.5 eV of the Fermi level the density of states, per eV and atom and averaged over about 0.1 eV, is highest (0.66) at −0.80 eV. It stays above half of that from −1.58 to +0.78 eV, which reaches beyond those 1.5 eV. Within 1.5 eV of the Fermi level it is lowest (0.24) at +0.95 eV."]}, "run_times": {"this_property": ["Our DFT code, r²SCAN single point with density of states, 2 runs (16 atoms, 256 k-points, 1,372-point k-mesh for the density of states): 85 to 88 s each on 16 vCPUs (AMD EPYC).", "Of these, the runs added for the analysis of the shells (methods run: r²SCAN) used 23 vCPU-minutes.", "Of these, the runs added for the analysis of the Fermi level (methods run: r²SCAN) used 23 vCPU-minutes.", "A calculation may also rest on runs that weren't added for it."]}}